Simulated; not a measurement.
{"material": "amorphous Ta₂O₅", "defect": "interstitial Zn", "method": "These results are calculated by density functional theory, in the hybrid HSE06 unless a key names another functional. The film is modelled by 6 periodic cells, with no surface, which were chosen from 8 for a low energy and a wide gap. First the learned potential PET-MAD-S 1.6 quenched them from the melt at about 70 K/ps, with springs to keep hot anions from pairing. r²SCAN then aged each by keeping whichever of over 100 local disturbances lowered it, and r²SCAN+rVV10 relaxed it to zero stress. Plain r²SCAN then relaxed its atoms once more. Each site is a random hollow of a cell. The film only relaxes about the defect, and isn't melted or annealed with it, so an impurity that was there during growth may be bonded otherwise. The search can move the defect by a bond or more, and to another place at each charge. Our plane-wave PAW DFT code relaxed each charge at fixed volume and spin, first in r²SCAN (500 eV) from distorted starts and from the neighbouring charges' structures, and then in HSE06 (450 eV) from the best of those, at Γ. Spin–orbit coupling and zero-point motion are left out. Charged cells have Kumagai and Oba's correction, and vertical levels that of Gake et al., both in our own code, with the film's dielectric constants from perturbation theory in r²SCAN, at Γ in one to three of its cells.", "known_error": "In our tests, mostly on vacancies, H and main-group guests in oxides and nitrides, a site's thermodynamic level in HSE06 moved by 0.05 eV in VASP at the same structures (root mean square), by 0.2 in a cell four times as large, and by 0.2 with 60% more starts, which moved a mean of six sites by 0.1. Most hardly moved, and a few by 1 eV or more. Those starts moved HSE06's vertical levels by 0.4 eV, and formation energies in both HSE06 and r²SCAN by 0.2, apart from two sites in Si₃N₄. Where we compared them, HSE06's gaps of such cells lay from about 1.5 eV under measured ones (SiO₂ and AlN) to about 1 over (Nb₂O₅), so whether a level near an edge is in a real film's gap isn't settled.", "check_against_measurements": "In HSE06, eleven vertical levels in amorphous oxides were 0.9 eV from measured absorption, photoemission and detrapping energies (root mean square), which misses our bar of 0.6, though an absorption also has the attraction that these leave out. The error in a change was 1.2 eV, against 2.1 for predicting none. HSE06's thermodynamic levels in two silicate glasses failed against redox potentials in melts: under 80% of pairs were in order, and changes were worse than predicting none. A melt compensates each charge and these cells don't, and the errors follow the defect's charge, by about 1 eV for each unit.", "definitions": "A level is the Fermi level at which two relaxed charges are equal in energy, whatever barrier lies between them. A vertical level keeps the atoms of its first charge, and has no attraction between electron and hole. Each method's edges are its own highest filled and lowest empty levels of the same cell with nothing added. They can be tail states, and they and the film's own traps can lie on the miscoordinated atoms that a fast quench leaves. U is the level at which a charge gains an electron less that at which it loses one. It is given only at sites where every carrier is on or beside the defect, and the spin on the Zn changes in both steps with no bond between anions made or broken, so its mean needn't be the difference of the mean levels. A carrier counts as spread if under about half of it lies in a sphere of 15 atoms' volume. So small a cell can't hold a shallow, hydrogen-like state. A state with no unpaired electron is spin-restricted. Each method has its own state of each charge, which is the lowest that it found, except that one with a spread carrier has to be 0.7 eV lower to count, and one with a carrier trapped elsewhere 0.5 eV. Charges that weren't tried can be lower, as the film itself can trap further carriers. A bond is any contact within 0.45 Å of the covalent radii's sum that no third atom bridges at over 80°. Formation energies have the Fermi level at the method's own valence edge, and exchange atoms with hcp Zn. They leave out what the glass itself gained, where undoing the defect shows a gain. If the Zn held all the change, its formal valence would be the charge. An atom's spin or share is that in its Voronoi cell.", "charges_tried": ["+2", "+1", "0"], "site": "4 of 6", "place_angstrom": [0.84, 11.43, 6.33], "the_host_cells_atoms_by_number_of_bonds_in_r2scan": {"O": {"2": 60, "3": 15}, "Ta": {"4": 1, "5": 14, "6": 14, "7": 1}}, "structure_before_relaxing_made_from_the_r2scan_host": {"lattice_angstrom": [[11.385, -0.149, 0.019], [-0.15, 11.592, -0.033], [0.018, -0.032, 11.585]], "positions_angstrom": {"O1": [10.08, 2.67, 7.03], "O2": [6.6, 0.81, 3.03], "O3": [1.36, 6.99, 7.25], "O4": [3.78, 0.42, 7.86], "O5": [0.48, 7.33, 9.8], "O6": [8.26, 4.22, 11.68], "O7": [0.49, 2.14, 9.58], "O8": [6.89, 9.37, 9.47], "O9": [7.6, 3.61, 7.08], "O10": [2.51, 10.36, 0.51], "O11": [4.69, 9.65, 7.81], "O12": [7.02, 8.35, 1.96], "O13": [11.04, 9.82, 5.12], "O14": [7.84, -1.3, 3.63], "O15": [6.18, 9.3, 5.57], "O16": [6.3, 3.47, 1.63], "O17": [4.39, 12.11, 4.33], "O18": [3.3, 6.65, 11.03], "O19": [7.62, 5.57, 5.23], "O20": [2.9, 8.93, 9.8], "O21": [3.16, 3.26, 3.51], "O22": [10.96, 4.2, 2.57], "O23": [5.86, 11.61, 6.14], "O24": [5.0, 9.76, 3.15], "O25": [5.49, 5.91, 6.39], "O26": [0.71, 3.21, 4.6], "O27": [2.99, 5.38, 8.45], "O28": [10.39, 6.23, 0.28], "O29": [1.05, 8.03, 0.74], "O30": [7.23, 1.32, 10.94], "O31": [9.91, 0.61, 10.91], "O32": [1.83, 5.92, 3.08], "O33": [3.13, 7.97, 2.15], "O34": [2.7, 1.44, 5.53], "O35": [10.83, 11.57, 8.2], "O36": [8.93, 3.02, 9.53], "O37": [5.44, 6.15, 1.56], "O38": [9.92, 4.56, 5.12], "O39": [10.57, 9.06, 7.38], "O40": [4.81, 8.71, 12.05], "O41": [4.74, -0.13, -0.85], "O42": [8.76, 2.34, 4.22], "O43": [1.4, 4.73, 10.34], "O44": [5.26, 4.44, 10.68], "O45": [5.44, 7.28, 4.06], "O46": [7.19, 8.03, 7.38], "O47": [10.53, 6.99, 5.65], "O48": [8.61, 5.39, 2.57], "O49": [8.7, 2.24, 1.59], "O50": [7.46, 10.57, 0.38], "O51": [10.63, 3.26, 0.09], "O52": [1.69, 3.47, 1.33], "O53": [5.51, 6.9, 9.08], "O54": [4.97, 2.94, 6.67], "O55": [10.93, 4.89, 8.23], "O56": [8.29, 5.77, 8.56], "O57": [1.56, 8.15, 4.63], "O58": [6.59, 11.63, 8.61], "O59": [1.82, 9.71, 7.11], "O60": [1.99, 11.42, 9.68], "O61": [3.05, 2.33, 10.8], "O62": [9.18, 7.98, 10.01], "O63": [1.12, 0.97, 0.16], "O64": [9.67, 8.7, 1.1], "O65": [7.14, 6.5, 11.04], "O66": [0.72, 9.73, 2.76], "O67": [3.63, 1.03, 1.75], "O68": [6.24, 3.42, 4.28], "O69": [1.26, 0.86, 3.19], "O70": [10.63, 0.6, 5.22], "O71": [8.32, 10.63, 6.8], "O72": [10.82, 6.96, 3.08], "O73": [11.19, 9.85, 10.6], "O74": [8.25, 7.74, 4.51], "O75": [9.77, 11.05, 2.4], "Ta76": [10.14, 10.75, 6.67], "Ta77": [4.39, 1.2, 6.33], "Ta78": [9.17, 4.08, 8.09], "Ta79": [6.02, 10.81, 4.24], "Ta80": [3.07, 0.58, 0.01], "Ta81": [1.41, 4.15, 3.03], "Ta82": [7.3, 2.46, 2.95], "Ta83": [11.18, 10.98, 3.55], "Ta84": [1.27, 3.03, 11.06], "Ta85": [6.26, 4.25, 5.96], "Ta86": [4.24, 5.78, 9.75], "Ta87": [8.92, 2.14, 11.29], "Ta88": [6.42, 4.98, 0.48], "Ta89": [9.8, 4.78, 1.17], "Ta90": [3.02, 1.44, 3.56], "Ta91": [6.43, 11.18, 10.41], "Ta92": [1.08, 5.91, 8.8], "Ta93": [5.16, 7.96, 2.25], "Ta94": [10.33, 2.7, 5.2], "Ta95": [8.29, 9.75, 1.81], "Ta96": [1.19, 7.81, 2.8], "Ta97": [0.49, 8.29, 6.22], "Ta98": [10.72, 8.1, 11.14], "Ta99": [2.96, 10.22, 8.42], "Ta100": [6.54, 9.98, 7.49], "Ta101": [7.51, 7.32, 9.38], "Ta102": [2.94, 8.55, 11.71], "Ta103": [0.22, 0.26, 10.04], "Ta104": [6.63, 7.31, 5.51], "Ta105": [9.4, 6.22, 4.26], "Zn106": [0.84, 11.43, 6.33]}}, "gap_in_hse06_ev": 5.05, "gap_in_r2scan_ev": 3.94, "levels": [{"charges": "+2/+1", "above_valence_edge_in_hse06_ev": 4.65, "below_conduction_edge_in_hse06_ev": 0.4, "above_valence_edge_in_r2scan_ev": 3.89}, {"charges": "+1/0", "above_valence_edge_in_hse06_ev": 3.63, "below_conduction_edge_in_hse06_ev": 1.42, "above_valence_edge_in_r2scan_ev": 2.92}, {"charges": "+2/0", "above_valence_edge_in_hse06_ev": 4.14, "below_conduction_edge_in_hse06_ev": 0.91, "above_valence_edge_in_r2scan_ev": 3.4}], "vertical_levels": [{"from_charge": "+1", "to_charge": "+2", "above_valence_edge_in_hse06_ev": 2.38, "below_conduction_edge_in_hse06_ev": 2.67}, {"from_charge": "0", "to_charge": "+1", "above_valence_edge_in_hse06_ev": 1.87, "below_conduction_edge_in_hse06_ev": 3.18}], "u_by_charge_in_hse06_ev": {"+1": -1.02}, "states_in_hse06": [{"charge": "+2", "unpaired_electrons": 0, "lowest_of_the_charges_tried_at_fermi_levels": "below 4.14 eV", "formation_energy_in_r2scan_ev": -5.47, "correction_included_in_hse06_ev": 0.52, "bonds_of_the_added_Zn": "O at 1.89, O at 1.94, O at 2.04, O at 2.17 Å", "unpaired_electrons_tried_in_either_method": [0], "starts": {"HSE06": 1, "r²SCAN": 8}, "largest_force_ev_per_angstrom": 0.019, "relaxed_positions_of_atoms_that_moved_over_0.15_angstrom": {"O1": [10.31, 2.69, 6.97], "O2": [5.67, 1.12, 3.26], "O4": [3.94, 0.31, 8.03], "O9": [7.8, 3.55, 6.93], "O12": [6.95, 8.62, 2.1], "O14": [7.54, -0.71, 3.44], "O17": [3.77, 11.97, 4.78], "O21": [3.15, 3.01, 3.59], "O24": [4.74, 9.83, 3.27], "O26": [0.55, 3.0, 4.42], "O27": [2.95, 5.36, 8.59], "O30": [7.14, 1.34, 10.77], "O31": [9.83, 0.66, 10.76], "O34": [2.36, 1.94, 6.62], "O35": [10.97, 11.67, 8.06], "O37": [5.53, 6.3, 1.59], "O38": [9.89, 4.5, 4.97], "O41": [4.72, -0.22, -1.03], "O42": [8.59, 2.24, 4.13], "O43": [1.27, 4.73, 10.45], "O44": [5.26, 4.52, 10.82], "O49": [8.32, 1.89, 1.54], "O51": [10.55, 3.15, 0.17], "O52": [1.75, 3.31, 1.33], "O61": [2.93, 2.32, 10.67], "O63": [1.03, 0.94, 0.02], "O64": [9.55, 8.79, 1.07], "O67": [3.78, 1.06, 1.37], "O68": [6.29, 3.6, 4.27], "O69": [1.62, 0.66, 3.22], "O75": [9.83, 10.98, 2.55], "Ta77": [4.08, 1.35, 6.55], "Ta79": [5.78, 10.91, 4.35], "Ta80": [3.06, 0.54, -0.33], "Ta81": [1.44, 4.0, 3.02], "Ta82": [7.05, 2.39, 2.95], "Ta83": [11.35, 10.94, 3.57], "Ta90": [3.39, 1.27, 3.18], "Ta93": [5.11, 8.08, 2.32], "Ta94": [10.19, 2.67, 5.08], "Ta95": [8.24, 9.94, 1.83], "Zn106": [0.57, 13.68, 7.52]}}, {"charge": "+1", "unpaired_electrons": 1, "carriers": "on or beside the defect", "formation_energy_in_r2scan_ev": -1.58, "correction_included_in_hse06_ev": 0.23, "bonds_of_the_added_Zn": "O at 1.94, O at 2.14 Å", "atoms_with_most_spin": [{"atom": "Zn106", "spin": 0.62}], "unpaired_electrons_tried_in_either_method": [1], "starts": {"HSE06": 2, "r²SCAN": 18}, "largest_force_ev_per_angstrom": 0.015, "relaxed_positions_of_atoms_that_moved_over_0.15_angstrom": {"Zn106": [0.68, 14.21, 7.65]}}, {"charge": "0", "unpaired_electrons": 0, "carriers": "on or beside the defect", "lowest_of_the_charges_tried_at_fermi_levels": "above 4.14 eV", "formation_energy_in_r2scan_ev": 1.34, "bonds_of_the_added_Zn": "Ta at 2.99 Å", "other_minima": [{"uncorrected_energy_over_this_in_hse06_ev": 0.98, "unpaired_electrons": 2, "carriers": "some trapped elsewhere in the film"}], "unpaired_electrons_tried_in_either_method": [0, 2], "starts": {"HSE06": 3, "r²SCAN": 30}, "largest_force_ev_per_angstrom": 0.035, "relaxed_positions_of_atoms_that_moved_over_0.15_angstrom": {"O27": [3.08, 5.59, 8.49], "O34": [2.75, 1.61, 5.56], "O53": [5.51, 7.04, 9.2], "O55": [10.77, 4.97, 8.36], "O56": [8.15, 5.72, 8.56], "Zn106": [1.58, 15.06, 6.95]}}]}